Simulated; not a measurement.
{"formula": "Pb2Cu10O4(SeO3)4Cl7", "space_group": "Cm", "property": "electric field gradients and quadrupole couplings", "method": {"name": "r²SCAN+U+rVV10 (U = 3 eV on Cu)", "program": "dft", "known_error": "In our tests on 74 crystals, none a known magnet or with a U, 83 quadrupole couplings lay typically 10% from the measured ones, but small ones can be far off, and in four salts with nearly degenerate d orbitals Fe's Mössbauer splittings were mostly 1.6 to 3 times too large."}, "notes": ["The gradients are for atoms at rest. Vzz is the tensor's principal value of largest size. A coupling is the size of eQVzz/h, for the isotope's tabulated quadrupole moment Q (Stone, IAEA, INDC(NDS)-0833, 2021). A site's number counts its element's sites in the structure's order.", "Spin–orbit coupling is left out, which can move the gradients at and beside Pb. In our tests it moved some heavy elements' by next to nothing, and Bi's in Bi₂Se₃ by over half.", "We haven't compared a gradient at Pb1 and Pb2 with measurement, so the known error doesn't cover it.", "The gradients are those of the magnetic state, whose order, uneven filling of the orbitals or slight distortion can give a site a gradient or an asymmetry that the structure's symmetry forbids. Where it makes a site's atoms differ, the largest is given. An NQR line leaves out the hyperfine field of that order, which would split it.", "The remaining notes are on the crystal's structure and ground state.", "In our tests on ten oxides and oxychlorides of divalent Cu, the gap in r²SCAN with a U missed measured ones by 0.4 eV on average, and was from 1.0 too narrow to 0.4 too wide.", "r²SCAN+U+rVV10 can choose the wrong magnetic order, or give one to a crystal that really has none.", "Where Cu is beyond divalent, the gap and the moments can be false: r²SCAN with a U gave both to LaCuO₃, whose films are paramagnetic metals (Wang et al., arXiv:2504.07369, 2025)."], "caution": "Some of these results are doubtful; see the notes after them.", "values": {"sites": {"Pb1": {"Vzz_1e21_V_per_m2": -27.1, "asymmetry": 0.06}, "Pb2": {"Vzz_1e21_V_per_m2": -25.4, "asymmetry": 0.13}, "Cu1": {"Vzz_1e21_V_per_m2": -12.1, "asymmetry": 0.3, "Vzz_axis": "along b", "isotope": "63Cu", "quadrupole_coupling_size_MHz": 64.3, "highest_NQR_line_MHz": 32.6}, "Cu2": {"Vzz_1e21_V_per_m2": -11.7, "asymmetry": 0.27, "Vzz_axis": "along b", "isotope": "63Cu", "quadrupole_coupling_size_MHz": 62.1, "highest_NQR_line_MHz": 31.4}, "Cu3": {"Vzz_1e21_V_per_m2": 19.8, "asymmetry": 0.1, "Vzz_axis": "along a (towards a neighbouring O)", "isotope": "63Cu", "quadrupole_coupling_size_MHz": 105, "highest_NQR_line_MHz": 52.8}, "Cu4": {"Vzz_1e21_V_per_m2": -11.3, "asymmetry": 0.0, "Vzz_axis": "towards a neighbouring Cl", "isotope": "63Cu", "quadrupole_coupling_size_MHz": 60.3, "highest_NQR_line_MHz": 30.2}, "Cu5": {"Vzz_1e21_V_per_m2": -11.4, "asymmetry": 0.14, "Vzz_axis": "along b", "isotope": "63Cu", "quadrupole_coupling_size_MHz": 60.7, "highest_NQR_line_MHz": 30.4}, "Cu6": {"Vzz_1e21_V_per_m2": 19.5, "asymmetry": 0.16, "Vzz_axis": "along a (towards a neighbouring O)", "isotope": "63Cu", "quadrupole_coupling_size_MHz": 104, "highest_NQR_line_MHz": 52.1}, "Cu7": {"Vzz_1e21_V_per_m2": -13.0, "asymmetry": 0.17, "Vzz_axis": "at 86° to its shortest bond (to O)", "isotope": "63Cu", "quadrupole_coupling_size_MHz": 69.3, "highest_NQR_line_MHz": 34.8}, "Cu8": {"Vzz_1e21_V_per_m2": -10.7, "asymmetry": 0.15, "Vzz_axis": "at 87° to its shortest bond (to O)", "isotope": "63Cu", "quadrupole_coupling_size_MHz": 57.1, "highest_NQR_line_MHz": 28.6}, "Se1": {"Vzz_1e21_V_per_m2": -36.2, "asymmetry": 0.1}, "Se2": {"Vzz_1e21_V_per_m2": -36.3, "asymmetry": 0.12}, "Se3": {"Vzz_1e21_V_per_m2": -36.4, "asymmetry": 0.05}, "Se4": {"Vzz_1e21_V_per_m2": -36.6, "asymmetry": 0.08}, "Cl1": {"Vzz_1e21_V_per_m2": 7.78, "asymmetry": 0.19, "isotope": "35Cl", "quadrupole_coupling_size_MHz": 15.4, "highest_NQR_line_MHz": 7.73}, "Cl2": {"Vzz_1e21_V_per_m2": -7.48, "asymmetry": 0.34, "isotope": "35Cl", "quadrupole_coupling_size_MHz": 14.8, "highest_NQR_line_MHz": 7.53}, "Cl3": {"Vzz_1e21_V_per_m2": 7.62, "asymmetry": 0.25, "isotope": "35Cl", "quadrupole_coupling_size_MHz": 15.1, "highest_NQR_line_MHz": 7.61}, "Cl4": {"Vzz_1e21_V_per_m2": 10.6, "asymmetry": 0.21, "isotope": "35Cl", "quadrupole_coupling_size_MHz": 21.0, "highest_NQR_line_MHz": 10.6}, "Cl5": {"Vzz_1e21_V_per_m2": 8.59, "asymmetry": 0.11, "isotope": "35Cl", "quadrupole_coupling_size_MHz": 17.0, "highest_NQR_line_MHz": 8.5}, "Cl6": {"Vzz_1e21_V_per_m2": 8.26, "asymmetry": 0.09, "isotope": "35Cl", "quadrupole_coupling_size_MHz": 16.3, "highest_NQR_line_MHz": 8.17}, "Cl7": {"Vzz_1e21_V_per_m2": 10.5, "asymmetry": 0.23, "isotope": "35Cl", "quadrupole_coupling_size_MHz": 20.7, "highest_NQR_line_MHz": 10.5}, "O1": {"Vzz_1e21_V_per_m2": 4.01, "asymmetry": 0.44, "isotope": "17O", "quadrupole_coupling_size_MHz": 2.48, "highest_NQR_line_MHz": 0.719}, "O2": {"Vzz_1e21_V_per_m2": 12.7, "asymmetry": 0.79, "isotope": "17O", "quadrupole_coupling_size_MHz": 7.88, "highest_NQR_line_MHz": 2.16}, "O3": {"Vzz_1e21_V_per_m2": 12.6, "asymmetry": 0.84, "isotope": "17O", "quadrupole_coupling_size_MHz": 7.78, "highest_NQR_line_MHz": 2.11}, "O4": {"Vzz_1e21_V_per_m2": 2.93, "asymmetry": 0.85, "isotope": "17O", "quadrupole_coupling_size_MHz": 1.82, "highest_NQR_line_MHz": 0.493}, "O5": {"Vzz_1e21_V_per_m2": 14.3, "asymmetry": 0.49, "isotope": "17O", "quadrupole_coupling_size_MHz": 8.87, "highest_NQR_line_MHz": 2.55}, "O6": {"Vzz_1e21_V_per_m2": 0.69, "asymmetry": 0.92, "isotope": "17O", "quadrupole_coupling_size_MHz": 0.426, "highest_NQR_line_MHz": 0.114}, "O7": {"Vzz_1e21_V_per_m2": 0.8, "asymmetry": 0.98, "isotope": "17O", "quadrupole_coupling_size_MHz": 0.496, "highest_NQR_line_MHz": 0.132}, "O8": {"Vzz_1e21_V_per_m2": 14.3, "asymmetry": 0.47, "isotope": "17O", "quadrupole_coupling_size_MHz": 8.87, "highest_NQR_line_MHz": 2.56}, "O9": {"Vzz_1e21_V_per_m2": 14.1, "asymmetry": 0.53, "isotope": "17O", "quadrupole_coupling_size_MHz": 8.72, "highest_NQR_line_MHz": 2.49}, "O10": {"Vzz_1e21_V_per_m2": 14.0, "asymmetry": 0.49, "isotope": "17O", "quadrupole_coupling_size_MHz": 8.65, "highest_NQR_line_MHz": 2.49}, "O11": {"Vzz_1e21_V_per_m2": 14.0, "asymmetry": 0.47, "isotope": "17O", "quadrupole_coupling_size_MHz": 8.66, "highest_NQR_line_MHz": 2.5}, "O12": {"Vzz_1e21_V_per_m2": 14.0, "asymmetry": 0.52, "isotope": "17O", "quadrupole_coupling_size_MHz": 8.69, "highest_NQR_line_MHz": 2.49}}}, "structure": {"cell": {"a": 18.393, "b": 6.128, "c": 12.702, "beta": 110}, "sites": [["Pb", "2a", 0, 0, 0], ["Pb", "2a", 0.4499, 0, 0.6807], ["Cu", "2a", 0.1506, 0, 0.8787], ["Cu", "2a", 0.2976, 0, 0.8007], ["Cu", "2a", 0.6229, 0, 0.4781], ["Cu", "2a", 0.7237, 0, 0.8385], ["Cu", "2a", 0.7247, 0, 0.3397], ["Cu", "2a", 0.8257, 0, 0.1994], ["Cu", "4b", 0.1761, 0.2398, 0.1149], ["Cu", "4b", 0.2736, 0.2455, 0.5701], ["Se", "2a", 0.1234, 0, 0.6057], ["Se", "2a", 0.3257, 0, 0.0727], ["Se", "2a", 0.542, 0, 0.1824], ["Se", "2a", 0.9063, 0, 0.4973], ["Cl", "2a", 0.0212, 0, 0.7741], ["Cl", "2a", 0.2202, 0, 0.3213], ["Cl", "2a", 0.4273, 0, 0.9043], ["Cl", "2a", 0.5018, 0, 0.4743], ["Cl", "2a", 0.6292, 0, 0.8965], ["Cl", "2a", 0.8181, 0, 0.7797], ["Cl", "2a", 0.9474, 0, 0.2059], ["O", "2a", 0.133, 0, 0.0174], ["O", "2a", 0.1817, 0, 0.7451], ["O", "2a", 0.2668, 0, 0.933], ["O", "2a", 0.3161, 0, 0.6624], ["O", "2a", 0.6115, 0, 0.3105], ["O", "2a", 0.7194, 0, 0.1903], ["O", "2a", 0.7298, 0, 0.4894], ["O", "2a", 0.8377, 0, 0.369], ["O", "4b", 0.071, 0.2862, 0.1193], ["O", "4b", 0.1641, 0.2134, 0.5624], ["O", "4b", 0.2851, 0.2146, 0.1148], ["O", "4b", 0.377, 0.2852, 0.5599]], "relaxed_in": "r²SCAN+U+rVV10 (U = 3 eV on Cu)", "starting_structure": "a measured one from the Crystallography Open Database"}, "ground_state": {"method": "r²SCAN+U+rVV10", "program": "dft", "energy_above_hull_meV_per_atom": 18, "magnetic_order": "ferrimagnetic", "kind_of_order_is_decided_in_this_method": false}, "notes_on_the_results": {"notes": ["By Löwdin's projections, Cu3's d orbitals hold 9.29 electrons, and dxy + dx²−y² − (dxz + dyz)/2 − dz² is +0.66, with z along the axis of Vzz; Cu6's d orbitals hold 9.29 electrons, and dxy + dx²−y² − (dxz + dyz)/2 − dz² is +0.65, with z along the axis of Vzz; Cu7's d orbitals hold 9.27 electrons, and dxy + dx²−y² − (dxz + dyz)/2 − dz² is −0.63, with z along the axis of Vzz. These counts move charge from anions to cations, so they compare only between sites with like neighbours, and to about 0.03 electron. A positive imbalance makes Vzz more positive, but uneven p orbitals, which aren't counted, often outweigh it.", "Where the asymmetry is near 1, Vzz's sign and axis say little.", "The remaining notes are on the crystal's structure and ground state.", "The crystal's relaxation began in space group C2/m with 39 atoms in the primitive cell, and didn't keep that symmetry.", "The magnetic order is undecided, since the lowest states are too close to rank with confidence.", "The gap depends on the order: in r²SCAN+U+rVV10 and on the same k-points, another state, with opposed spins and no net moment, has a gap that is 0.05 eV wider.", "The electrons with a U may settle in several states, and this is the lowest that a search found in this cell."]}, "run_times": {"this_property": ["r²SCAN+U+rVV10 single point with electric field gradients (39 atoms, 72 k-points, spin-polarised): 4.1 min on 16 vCPUs (AMD EPYC).", "r²SCAN+U+rVV10 single point (39 atoms, 72 k-points, spin-polarised): 5.2 min on 16 vCPUs (AMD EPYC).", "Together these used 2.5 vCPU-hours."]}}